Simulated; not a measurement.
{"formula": "Na2CuMnS4", "space_group": "C2", "property": "magnetic ground state among collinear orders", "method": {"name": "r²SCAN", "program": "dft", "known_error": "On metals of V to Ni other than oxides and halides in our tests, it told rightly whether a magnet has a net moment or is an antiferromagnet in 82 of 96, made strong magnets' net moments 14% too large on average, and gave moments to 13 of 22 that have no magnetic order. Its competing phases and elements may have used any of our builds. Put on one zero, their energies agreed within 0.13 meV per atom in nine of ten, but about one magnetic run in fifty ended in another state."}, "notes": ["The moments are spins alone, and a site's is that within a sphere whose radius is about 0.4 of its atom's shortest bond.", "A label such as S2 counts that element's sites, in the structure's order.", "The polarisation is averaged over about 0.1 eV.", "r²SCAN can give a metal moments that are too large, or that the real one lacks, and can choose the wrong order."], "caution": "Some of these results are doubtful; see the notes after them.", "structure": {"cell": {"a": 8.205, "b": 8.745, "c": 6.178, "beta": 130.49}, "sites": [["Na", "2a", 0, 0, 0], ["Na", "2b", 0, 0.2475, 0.5], ["Cu", "2a", 0, 0.425, 0], ["Mn", "2b", 0, 0.6789, 0.5], ["S", "4c", 0.1749, 0.5395, 0.4258], ["S", "4c", 0.223, 0.7944, 0.9037]], "relaxed_in": "r²SCAN", "starting_structure": "a calculated one from the Open Quantum Materials Database"}, "values": {"magnetic_order": "ferromagnetic", "kind_of_order_is_decided_in_this_method": true, "net_moment_μB_per_formula_unit": 2.0, "magnetisation_T": 0.14, "site_moments_μB": {"Cu": -0.22, "Mn": 2.42, "S2": -0.09, "S1": -0.09}, "spin_polarisation_at_fermi_level_percent": 100, "whole_band_gap_of_the_insulating_spin_eV": 1.25, "list_of_orders_from_another_structure_or_filling": [{"order": "parallel spins", "energy_meV_per_magnetic_atom": 0}, {"order": "spins opposed in 1/4 of the Mn–Mn pairs at 6.22 Å and 1/4 at 6.31 Å", "energy_meV_per_magnetic_atom": 16.3}, {"order": "spins opposed in half of the Mn–Mn pairs at 6.22 Å and half at 6.31 Å", "energy_meV_per_magnetic_atom": 29}, {"order": "spins opposed in none of the Mn–Mn pairs at 6.22 Å and all at 6.31 Å", "energy_meV_per_magnetic_atom": 38}, {"order": "spins opposed in all of the Mn–Mn pairs at 6.22 Å and half at 6.31 Å", "energy_meV_per_magnetic_atom": 40}]}, "ground_state": {"method": "r²SCAN", "program": "dft", "energy_above_hull_meV_per_atom": 116}, "notes_on_the_results": {"notes": ["By their coarse meshes of k-points, the list's energies can be several meV off.", "The runs in the list of orders had another structure, spin state or filling of the orbitals than the ground state, so their energies don't measure the coupling of its spins.", "The crystal's relaxation began in space group I-4 with 8 atoms in the primitive cell, and didn't keep that symmetry.", "This is the lowest state found from nine collinear starts. The list's distances and energies, per Mn, are from rougher runs with fewer k-points, on the structure to which parallel spins first relaxed. With the two compared states relaxed and with the full k-points, the best other state of short period (spins opposed in half of the pairs at 6.22 Å and half at 6.31 Å) lies 26 meV per Mn higher. An order that turns over less often, as with two layers up and two down, or unevenly, as with one spin in four, lies closer to parallel spins, at +15.6 meV per Mn with the full k-points, but isn't counted as the best other state. The list leaves out the state without moments, which lies at +918.", "Parallel spins gain 53 meV per Mn by a distortion that changes the crystal's symmetry, to which an opposed order led, and the comparison allows for that.", "It is a half-metal, with its gap in the minority spin.", "The ground state's bands, in r²SCAN, touch or overlap only slightly, and that functional can close a real gap."]}}